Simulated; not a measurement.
{"formula": "KBa2NpS5", "space_group": "Immm", "property": "Mössbauer parameters", "of": {"nucleus": "237Np"}, "method": {"name": "r²SCAN+rVV10", "program": "dft", "known_error": "In our tests its isomer shifts missed 6 measured ones by 6 mm/s on average, of a range of 92."}, "notes": ["The parameters are for atoms at rest. They are calculated with harder PAW data than usual. Velocities are for the γ ray of 59.54 keV. The coupling is eQVzz, for the ground level's tabulated quadrupole moment Q of +3886 mb (Stone, IAEA, INDC(NDS)-0833, 2021).", "The isomer shift is against NpAl₂, from the density at the nucleus by a straight line that is fitted to the measured shifts of 6 sites. So few sites, of which only one is in a metal, make the known error itself unsure. The one of Np(VI) was missed by 16 mm/s when it was left out of the fit. We haven't compared this nucleus's calculated couplings with measured ones.", "Spin–orbit coupling is left out, which can move the gradients at and beside Np. In our tests it moved some heavy elements' by next to nothing, and Bi's in Bi₂Se₃ by over half.", "The gradients are those of the magnetic state, whose order, uneven filling of the orbitals or slight distortion can give a site a gradient or an asymmetry that the structure's symmetry forbids.", "The remaining notes are on the crystal's structure and ground state.", "A partly filled 5f shell has several states in r²SCAN, and a calculation can end in one that is up to 0.1 eV per atom above the lowest, with another gap and another ranking of the magnetic orders.", "The ground state's moments on neptunium are the spins alone, without the orbital moments that spin–orbit coupling brings. The real moments on neptunium, and their order, may be quite different, or they may vanish.", "r²SCAN puts the filled 5f levels of neptunium too high and the empty ones too low, so the real gap may be much wider than r²SCAN's.", "The ground state's two gaps alone don't show whether spin–orbit coupling has inverted the bands.", "With spin–orbit coupling a gap in r²SCAN+rVV10 is usually too narrow, unless the bands are inverted, so it needn't be nearer the real one than the gap without.", "r²SCAN+rVV10 can choose the wrong magnetic order, or give one to a crystal that really has none."], "structure": {"cell": {"a": 5.124, "b": 7.441, "c": 14.807}, "sites": [["K", "2a", 0, 0, 0], ["Ba", "4j", 0.5, 0, 0.29], ["Np", "2c", 0.5, 0.5, 0], ["S", "2d", 0.5, 0, 0.5], ["S", "8l", 0, 0.2358, 0.3706]], "relaxed_in": "r²SCAN+rVV10", "starting_structure": "a calculated one from the Alexandria database"}, "values": {"sites": {"Np": {"isomer_shift_mm_per_s": -23, "quadrupole_coupling_mm_per_s": null}}}, "ground_state": {"method": "r²SCAN+rVV10", "program": "dft", "energy_above_hull_meV_per_atom": 119, "magnetic_order": "antiferromagnetic"}, "notes_on_the_results": {"notes": ["At Np the calculation gives a quadrupole coupling eQVzz of +44.93 mm/s, from Vzz = +23.0 along b and η = 0.55, with Vzz in 10²¹ V/m².", "No quadrupole coupling is given as a value, since the f shell may be partly filled, and this calculation can't be relied on for which of its orbitals are filled.", "No hyperfine field is given, since at Np it usually comes mostly from the 5f electrons' orbital moment, which needs spin–orbit coupling."]}, "run_times": {"this_property": ["r²SCAN+rVV10 single point with electric field gradients (18 atoms, 64 k-points, spin-polarised, 800 eV cutoff): 22 min on 16 vCPUs (Intel Xeon)."]}}